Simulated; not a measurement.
{"formula": "ZrPd7As2", "space_group": "I4/mmm", "property": "orbital make-up of the electronic states", "method": {"name": "r²SCAN, with Löwdin's projections of the states", "program": "our DFT code", "known_error": "In our tests on 61 crystals, our DFT code and VASP agreed within 0.05 eV on a centre and 1 point on a share nine times in ten, but another choice of orbitals often changes a share by 10 to 60% of itself, and typically moves a centre by 0.1 eV, or by 0.3 for an early metal's d and 0.7 for a metal's p."}, "notes": ["Our DFT code projects the states on free atoms' orbitals, made orthogonal by Löwdin's method, and our own script averages over energy, so counts and shares are approximate.", "A shell's centre is the mean energy of the middle 80% of its filled states, over all its element's atoms, and its marks are the means around their 10% and 90% points. Its count includes its share of the bonds, so a formally empty shell has one too.", "Energies are from the Fermi level, and states are counted down to −12 eV, or −17 for Zr 4d, As 4s and As 4p. A shell may have gaps between its marks, so its centre is a mean and needn't be a level. Weight in a distant band can pull a mark far out, and the centre too.", "Densities of states are of both spins, and are converged to about 5%, except beside narrow peaks and in dips. Those at the Fermi level are averaged over about 0.1 eV, so beside a steep edge they take in its tail.", "The rest of the states lies in shells that aren't named, such as most elements' outer s, or in no orbital, as between the atoms. Most metals' empty p shells aren't projected on, so their neighbours' counts and shares take in part of that weight."], "structure": {"cell": {"a": 4.071, "c": 19.907}, "sites": [["Zr", "2a", 0, 0, 0], ["Pd", "2b", 0, 0, 0.5], ["Pd", "4d", 0, 0.5, 0.25], ["Pd", "8g", 0, 0.5, 0.0987], ["As", "4e", 0, 0, 0.3255]], "relaxed_in": "r²SCAN", "starting_structure": "a calculated one from the Alexandria database"}, "values": {"filled_shells": {"Zr 4d": {"electrons_per_atom": 2.7, "centre_eV": -3.52, "lower_mark_eV": -5.4, "upper_mark_eV": -1.0}, "Pd 4d": {"electrons_per_atom": 9.2, "centre_eV": -3.57, "lower_mark_eV": -5.5, "upper_mark_eV": -1.9}, "As 4s": {"electrons_per_atom": 1.6, "centre_eV": -12.24, "lower_mark_eV": -13.1, "upper_mark_eV": -4.5}, "As 4p": {"electrons_per_atom": 3.5, "centre_eV": -4.94, "lower_mark_eV": -6.7, "upper_mark_eV": -0.9}}, "states_at_the_fermi_level_per_eV_per_atom": 0.45, "mean_states_per_eV_per_atom_in_ranges_from_the_fermi_level": {"−1.5 to 0 eV": 0.38, "−0.3 to 0 eV": 0.44, "0 to 0.3 eV": 0.43, "0 to 1.5 eV": 0.58}, "shares_at_the_fermi_level_percent": {"Pd 4d": 48, "As 4p": 28, "Zr 4d": 7, "As 4s": 2, "the rest": 14}, "states_at_the_fermi_level_per_eV_per_atom_of_its_element": {"Zr 4d": 0.32, "Pd 4d": 0.31, "As 4s": 0.055, "As 4p": 0.64}}, "ground_state": {"method": "r²SCAN", "program": "our DFT code", "energy_above_hull_meV_per_atom": 12, "magnetic_order": "none"}, "notes_on_the_results": {"notes": ["Within 1.5 eV of the Fermi level the density of states, per eV and atom and averaged over about 0.1 eV, is highest (0.93) at +1.25 eV. Within 1.5 eV of the Fermi level it is lowest (0.26) at −0.45 eV."]}, "run_times": {"this_property": ["Our DFT code, r²SCAN single point with density of states (10 atoms, 9×9×9 k-mesh, 17×17×17 k-mesh for the density of states): 35 s on 16 vCPUs (AMD EPYC)."]}}